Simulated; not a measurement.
{"formula": "PuMoB4", "space_group": "Pbam", "property": "Bader charges", "method": {"name": "r²SCAN, with Bader's analysis of the density", "program": "our DFT code", "known_error": "In our tests on over 100 crystals, our DFT code's and VASP's mean charges of an element differed by 0.01 e in the median, and by about 0.3 e at most, in perchlorates, where our DFT code's match a calculation with all the electrons."}, "notes": ["Sites are numbered by element in the order of the structure's list, and are given only where an element's atoms differ by 0.05 e or more.", "A Bader charge is not an oxidation state: in a salt it's usually smaller, and in an alloy it also counts how the atoms share the space.", "Our own script averages the atoms' charges, and gives any maximum of the density on a bond between two like atoms of a non-metal or metalloid to those atoms.", "Electrons between the atoms, as in an electride, count as an atom's unless the density has a maximum there.", "The values leave out spin–orbit coupling.", "The remaining notes are on the crystal's structure and ground state.", "A partly filled 5f shell has several states in r²SCAN, and a calculation can end in one that is up to 0.1 eV per atom above the lowest, with another gap and another ranking of the magnetic orders. In our tests, r²SCAN's volumes for metals with moments on plutonium ran from 6% too small to 10% too large.", "The ground state's moments on plutonium are the spins alone, without the orbital moments that spin–orbit coupling brings. The real moments on plutonium, and their order, may be quite different, and in many such metals they vanish.", "DFT can miss strong correlation in the 5f bands of plutonium, so the real states at the Fermi level may be quite different.", "r²SCAN can give a metal moments that are too large, or that the real one lacks, and can choose the wrong order."], "values": {"mean_charges_e": {"Pu": 1.51, "Mo": 0.79, "B": -0.57}, "charges_of_unlike_sites_e": {"B1": -0.55, "B2": -0.62, "B3": -0.53, "B4": -0.59}, "mean_basin_volumes_Å3": {"Pu": 17.0, "Mo": 12.8, "B": 8.6}}, "structure": {"cell": {"a": 6.042, "b": 11.661, "c": 3.646}, "sites": [["Pu", "4g", 0.1223, 0.1509, 0], ["Mo", "4g", 0.1311, 0.4158, 0], ["B", "4h", 0.025, 0.6924, 0.5], ["B", "4h", 0.114, 0.5474, 0.5], ["B", "4h", 0.1343, 0.9687, 0.5], ["B", "4h", 0.2137, 0.814, 0.5]], "relaxed_in": "r²SCAN", "starting_structure": "a calculated one from the Materials Project"}, "ground_state": {"method": "r²SCAN", "program": "our DFT code", "energy_above_hull_meV_per_atom": 4, "magnetic_order": "antiferromagnetic"}, "run_times": {"this_property": ["Our DFT code, r²SCAN single point with Bader charges (24 atoms, 360 k-points, spin-polarised): 7.1 min on 16 vCPUs (AMD EPYC)."]}}